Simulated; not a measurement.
{"formula": "Ba4In2Te2Se5", "space_group": "P4/mbm", "property": "point defect", "of": {"defect": "In vacancy"}, "method": {"name": "r²SCAN+rVV10 supercell at one k-point, searched from several starting structures in PBEsol, corrected for its size, and set against HSE06's band edges", "program": "VASP 6.6.1, with our DFT code for the band edges and the permittivity, and pydefect 0.10.1 for the correction", "known_error": "This sort of defect wasn't checked systematically, but donors' levels deeper than 0.1 eV were 0.4 eV from measured ones on average, and anion vacancies' 0.6 eV, and localised holes were up to 0.8 eV too deep; formation energies were 0.5 eV off for Schottky and Frenkel pairs, nearly all in halides, and a like calculation of neutral oxygen vacancies was 0.8 eV off."}, "notes": ["Charges from +3 to −3 were calculated, in a supercell of 52 atoms whose images lie 12.2 Å apart. There, at one mean-value k-point, away from Γ, VASP relaxed 42 defect structures with PBEsol, and then, with r²SCAN+rVV10, the best at each charge that the defect held. A relaxation stops, often at its first step in the second functional, once it is predicted to gain under 4 meV more in the first or 8 meV in the second, and that gain is counted. One that runs out of steps may have up to 50 meV left. The size correction (after Kumagai and Oba) uses a static permittivity of 13.3 to 14.2 by axis.", "The remaining notes are on the crystal's structure and ground state.", "The gap in r²SCAN+rVV10 is typically 20 to 30% too narrow, by our tests.", "With spin–orbit coupling a gap in r²SCAN+rVV10 is usually too narrow, so it needn't be nearer the real one than the gap without."], "caution": "Some of these results are doubtful; see the notes after them.", "structure": {"cell": {"a": 8.605, "c": 11.338}, "sites": [["Ba", "4e", 0, 0, 0.2867], ["Ba", "4g", 0.155, 0.655, 0], ["In", "4f", 0, 0.5, 0.345], ["Te", "4h", 0.1815, 0.6815, 0.5], ["Se", "2a", 0, 0, 0], ["Se", "8k", 0.3408, 0.8408, 0.1977]], "relaxed_in": "r²SCAN+rVV10", "starting_structure": "a calculated one from the Materials Project"}, "values": {"host_band_gap_eV": 2.67, "stable_charges": [3, 1, -1, -2, -3], "transition_levels": [{"charges": "+3/+1", "above_valence_band_eV": 0.12, "below_conduction_band_eV": 2.54}, {"charges": "+1/-1", "above_valence_band_eV": 0.83, "below_conduction_band_eV": 1.83}, {"charges": "-1/-2", "above_valence_band_eV": null, "below_conduction_band_eV": null}, {"charges": "-2/-3", "above_valence_band_eV": 1.54, "below_conduction_band_eV": 1.12, "kind": "hole localised at the defect"}], "formation_energy_with_fermi_level_at_valence_band_top_eV": {"+3": 0.74, "+2": 0.98, "+1": 0.98, "0": 2.01, "-1": 2.65, "-2": 3.93, "-3": 5.47}, "formation_energy_with_fermi_level_in_mid_gap_eV": 1.27, "growth_for_these_energies": {"favours_the_defect": "most", "chemical_potentials_from_elements_at_0_K_eV": {"In": -1.44}, "in_equilibrium_with": ["elemental Te", "solid BaSe from the Materials Project", "solid Ba₂In₂Se₅ from the Materials Project"]}, "opposite_growth": {"chemical_potentials_from_elements_at_0_K_eV": {"In": 0.0}, "in_equilibrium_with": ["elemental In"], "adds_to_formation_energy_eV": 1.44}, "unpaired_electrons": {"+3": 0, "+1": 0, "-1": 0, "-2": 1, "-3": 0}, "capture_of_a_carrier": {"charge_before": -2, "captures": "electron", "zero_phonon_line_eV": 1.12, "relaxation_energy_eV": 0.61, "mean_phonon_energy_meV": 16, "huang_rhys_factor": 38.5, "classical_barrier_to_nonradiative_capture_eV": 0.11, "emission_peak_if_radiative_eV": 0.51, "emission_width_at_300_K_eV": 0.42}}, "ground_state": {"method": "r²SCAN+rVV10", "program": "our DFT code", "energy_above_hull_meV_per_atom": 0, "magnetic_order": "none"}, "notes_on_the_results": {"notes": ["Aligned by the mean electrostatic potential, HSE06's valence-band top lies 0.30 eV below r²SCAN+rVV10's, and its conduction-band bottom 0.19 eV above r²SCAN+rVV10's, whose gap is 2.17 eV with the supercell's settings. These values leave out spin–orbit coupling, which narrows the ground state's gap by 0.14 eV. Unless it is said below, a deep level stays put while those edges move, so its depth changes by that edge's shift.", "The level (+3/+1) takes more than one electron at once (negative U), and there the charge +2 lies 0.11 eV higher. The level (+1/−1) takes more than one electron at once (negative U), and there the charge 0 lies 0.19 eV higher. The level (−1/−2) isn't settled, since if the localised hole comes out too deep, it comes out too near the valence band. The crossing (−1/−3) doesn't depend on that, and lies 1.41 eV above the valence-band top. At the level (−2/−3) the hole is localised on a pair of Se that were 3.75 Å apart. Its energy is taken from the orbital that it empties, in the distorted cell with that orbital filled, since r²SCAN would spread it out, and moves with the valence-band top from r²SCAN to HSE06.", "At a charge of −3, its 2 nearest Se (at first 2.56 Å away) move by under 0.05 Å on average, and its 2 nearest Te (at first 2.82 Å away) move about 0.15 Å outwards. At a charge of −1, its 2 nearest Se (at first 2.56 Å away) move about 0.55 Å inwards, and its 2 nearest Te (at first 2.82 Å away) move about 0.15 Å outwards, and two Se have formed a bond of 2.40 Å. At a charge of +1, one Se atom nearby moves 1.0 Å towards the site, and then has 1 Te at 2.60 Å and 1 In at 2.71 Å, while 3 other Se atoms move 0.7 to 0.8 Å, and 4 atoms have between them formed 1 Se–Se bond of 2.40 Å and 1 Se–Te bond of 2.60 Å. At a charge of +3, one Se atom nearby moves 2.1 Å, into the empty site, and then has 1 Se at 2.36 Å and 1 Te at 2.61 Å, and 5 atoms have between them formed 1 Se–Se bond of 2.36 Å and 2 Se–Te bonds of 2.61 to 2.69 Å. At a charge of −2 the defect has the localised hole. It is shared by two Se, which close from 3.75 to 3.19 Å and hold 39% of its orbital each.", "At a charge of −2 the defect can capture an electron from the conduction-band bottom, which frees 1.12 eV. The atoms then move, by 4.9 amu^½ Å in mass-weighted distance, and give 0.61 eV to phonons, so the emission peaks at 0.51 eV. Of that relaxation, 0.10 eV is the correction for the cell's size, mostly for the ions' polarisation beyond it. The motion and its forces are only those within the cell. By the forces that set off that motion, the phonons' mean energy is 16 meV, and so the Huang–Rhys factor is 39. That makes the band 0.23 eV wide at half its height in the cold, and 0.42 eV at 300 K. The two states' parabolas cross 0.11 eV up, which is the classical barrier to capture without light. Any error in HSE06's gap passes into these energies. Stiff modes rule the phonons' mean energy, so the Huang–Rhys factor is a lower bound. The electron is taken from its band's edge, though by this method it first traps itself in this crystal, by perhaps 0.26 eV, which would lower the zero-phonon line by as much. In our tests in GaN, this method's emission peaks were 0.15 to 0.9 eV too low.", "At a charge of −1 or above, the vacancy's holes can bond the anions around it in many ways. So further starting structures brought those anions together, or moved one towards the empty site. The most promising new structures, if any, were also relaxed in r²SCAN+rVV10, and count where it finds them clearly lower. A still lower one isn't ruled out. That near the valence-band top, and at so high a charge, (+3/+1) may not lie in the gap at all, given the error of the correction for the cell's size.", "These numbers aren't settled, and are only for information. Counted from the valence-band top, the runs put the level (−1/−2) at 1.28 eV.", "With the Fermi level less than 0.84 eV below the conduction-band bottom its energy is below zero, so it would form until it had pushed the Fermi level back.", "The size correction reaches 1.7 eV, so the energy at a charge of −3 is less sure. The level (+3/+1) lies inside r²SCAN's own valence band, and would leave the gap if it moved with that edge to HSE06's. The charge −2 is stable by only 0.13 eV, which is within this method's error, so it may not be stable at all. Only the nearest neighbours are listed, so longer bonds may be left out. HSE06 often makes so wide a gap too narrow, by a few tenths of an eV or, in the widest, by over 2 eV, so levels may lie further from one edge or both than is given, and one just inside the true gap may be missed. The edges' error also passes into the formation energies of charged states, and of those with a shallow or localised carrier.", "The remaining notes are on the crystal's structure and ground state.", "The ground state's band edges weren't searched for again with spin–orbit coupling, so its gap with that may be too wide."]}, "run_times": {"this_property": ["Our DFT code, r²SCAN single point, 2 runs (26 atoms): 15 s (18 k-points) and 37 s (54 k-points) on 4 vCPUs (Intel Xeon 6975P-C).", "Our DFT code, r²SCAN single point with band energies, 3 runs (26 atoms, 18 k-points): from 27 s (bands at 4 k-points) to 97 s (bands at 16 k-points) on 4 vCPUs, summing to 2.8 min.", "Our DFT code, r²SCAN single point with band energies (26 atoms, 18 k-points, bands at 25 k-points): 4 s on one H100 GPU.", "Our DFT code, HSE06 single point with band energies (26 atoms, 18 k-points, bands at 3 k-points): 3.9 min on 32 vCPUs (AMD EPYC).", "Our DFT code, r²SCAN single point with band energies (26 atoms, 32 k-points, bands at 4 k-points): 33 s on 4 vCPUs (Intel Xeon 6975P-C).", "Our DFT code, r²SCAN DFPT Γ-point phonons, permittivity and Born charges with their ground state (26 atoms, 36 k-points, further k-points of its own for the field's response): 2.1 min on 16 vCPUs (AMD EPYC).", "pydefect, finite-size charge corrections, 54 runs: 2 to 3 s each on 4 vCPUs, summing to 2.0 min.", "Its runs, timed or not, include those on the perfect crystal, and any on an element, but not those behind its hull of competing phases."]}}